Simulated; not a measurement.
{"formula": "Sc3Ag2Sn", "space_group": "Cmmm", "property": "relaxed structure and formation energy", "method": {"name": "r²SCAN", "program": "dft", "known_error": "On alloys and other crystals with few anions or none in our tests, it missed measured formation enthalpies by 0.05 eV per atom and volumes by 1.5% on average. Its competing phases and elements may have used any of our builds. Put on one zero, their energies agreed within 0.13 meV per atom in nine of ten, but about one magnetic run in fifty ended in another state."}, "notes": ["A learned potential took the relaxation's first steps, and DFT finished it. No distortion of lower symmetry was looked for, except any that an order of spins or orbitals brings, so the crystal may be unstable against one.", "The values with spin–orbit coupling rest on a further run, with no atom moved. All the others leave it out.", "The hull is built from a list of measured and predicted phases of these elements, in the same method. Most of those were relaxed by a learned potential and then loosely by DFT, which in a few left the potential's cell as it was.", "In our tests the cohesive energies of 22 transition metals missed by 0.4 eV per atom on average, and a compound carries its elements' errors in proportion.", "The states at the Fermi level are averaged over about 0.1 eV.", "A label such as Sc1 counts that element's sites, in the structure's order.", "The formation energy is relative to hcp Sc (ferromagnetic in r²SCAN, unlike the real metal; the moments lower that metal by about 40 meV per Sc atom), fcc Ag and grey Sn.", "Our list of phases has no other structure of this formula, so none was compared.", "r²SCAN puts grey tin, the reference for Sn, about 0.1 eV per atom too far below white tin, the metal (against the real difference in Mehl et al., arXiv:2010.07168). So a metal's formation energy can be about 0.1 eV too high for each Sn atom, as our fit to measured intermetallics also finds, with a wide scatter. That changes its energy above the hull only where elemental Sn is a competing phase."], "structure": {"cell": {"a": 4.742, "b": 14.336, "c": 3.682}, "sites": [["Sc", "2a", 0, 0, 0], ["Sc", "4i", 0, 0.3297, 0], ["Ag", "4j", 0, 0.1697, 0.5], ["Sn", "2c", 0.5, 0, 0.5]], "relaxed_in": "r²SCAN", "before_relaxation": {"source": "a calculated one from the Alexandria database", "space_group": "Cmmm", "cell": {"a": 4.899, "b": 14.793, "c": 3.497}, "sites": [["Sc", "2a", 0, 0, 0], ["Sc", "4i", 0, 0.3291, 0], ["Ag", "4j", 0, 0.1694, 0.5], ["Sn", "2c", 0.5, 0, 0.5]]}}, "values": {"formation_energy_eV_per_atom": -0.398, "energy_above_hull_meV_per_atom": 93, "cohesive_energy_eV_per_atom": 3.91, "band_gap_eV": 0.0, "states_at_fermi_level_per_eV_per_atom": 0.81, "unenhanced_sommerfeld_coefficient_mJ_per_K2_per_mol_of_atoms": 1.9, "density_g_per_cm3": 6.23, "volume_Å3_per_atom": 20.86, "magnetic_order": "none", "formation_energy_with_spin_orbit_eV_per_atom": -0.4, "band_gap_with_spin_orbit_eV": 0.0, "states_at_fermi_level_with_spin_orbit_per_eV_per_atom": 0.8, "dimensions_of_bonding": 3, "is_polar": false, "nearest_neighbours_Å": {"Sc–Ag": 2.94, "Sc–Sn": 3.0}, "neighbours": {"Sc1": "4 Sn at 3.00 Å, 4 Ag at 3.05 Å and 6 Sc (4 at 3.40 and 2 at 3.68 Å)", "Sc2": "6 Ag (2 at 2.94 and 4 at 3.00 Å), 2 Sn at 3.06 Å and 6 Sc (2 at 3.29, 2 at 3.40 and 2 at 3.68 Å)", "Ag": "8 Sc (2 at 2.94, 4 at 3.00 and 2 at 3.05 Å), 2 Ag at 3.30 Å and 2 Sn at 3.40 Å", "Sn": "8 Sc (4 at 3.00 and 4 at 3.06 Å) and 4 Ag at 3.40 Å"}, "shortest_distances_of_other_pairs_Å": {"Sn–Sn": 3.68}, "lowest_mixture_of_other_formulas": [{"formula": "Sc5Sn3", "space_group": "P6_3/mcm", "share_of_atoms": 0.444, "formation_energy_eV_per_atom": -0.753, "structure_is_from": "the Materials Project"}, {"formula": "ScAg2", "space_group": "I4/mmm", "share_of_atoms": 0.333, "formation_energy_eV_per_atom": -0.292, "structure_is_from": "the Materials Project"}, {"formula": "ScAg", "space_group": "Pm-3m", "share_of_atoms": 0.222, "formation_energy_eV_per_atom": -0.266, "structure_is_from": "the Materials Project"}], "energy_above_that_mixture_meV_per_atom": 93}, "notes_on_the_results": {"notes": ["No lower state came from starting with parallel or opposed spins."]}, "run_times": {"relaxation_and_ground_state": ["The learned potential PET-MAD, first guess at the structure, which DFT may not use (6 atoms): 11 s on 4 vCPUs (Intel Xeon).", "r²SCAN single point, 13 runs: from 9 s (6 atoms, 256 k-points, light settings) to 39 s (12 atoms, 144 k-points, spin-polarised, light settings) on 4 vCPUs (AMD EPYC), summing to 3.9 min.", "r²SCAN relaxation (6 atoms, 288 k-points, 4 steps): 17 s on 4 vCPUs (AMD EPYC).", "r²SCAN relaxation (6 atoms, 672 k-points, 7 steps): 13 s on 16 vCPUs (AMD EPYC).", "r²SCAN single point with band energies (6 atoms, 336 k-points, bands at 302 k-points): 9 s on 16 vCPUs (AMD EPYC).", "r²SCAN single point with density of states (6 atoms, 144 k-points, 1,152-point k-mesh for the density of states): 13 s on 4 vCPUs (AMD EPYC).", "r²SCAN+SOC single point with density of states (6 atoms, 144 k-points, 1,152-point k-mesh for the density of states): 17 s on 16 vCPUs (AMD EPYC).", "Together these used 29 vCPU-minutes."]}}